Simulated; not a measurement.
{"formula": "NiCl2", "space_group": "R-3m", "property": "relaxed structure and ground state", "method": {"name": "r²SCAN+D4", "program": "dft", "in_general": "The crystal is relaxed with density functional theory in a plane-wave PAW code, using r²SCAN+D4, with spin. That is r²SCAN, a meta-GGA functional, with the D4 correction for dispersion forces. DFT starts from a learned potential's guess (PET-MAD or PET-OMat) where that lies near the starting structure, and from the starting structure too where the guess goes far. A few collinear magnetic orders are tried wherever a moment survives, and the relaxation keeps the starting symmetry unless such an order lowers it. All this is at 0 K, for perfectly ordered crystals, without zero-point energy, spin–orbit coupling or a Hubbard U. D4 adds an attraction between pairs of atoms, whose strength goes by their elements, their numbers of neighbours and their estimated charges, and a term for triples. For many elements the pairs' strength can change abruptly with the number of neighbours, which put steps of up to 40 meV per atom in the energies of their measured crystals as we scaled the cells. Such steps turned up with Be, Na, Mg, K, Ca, Cr, Mn, Fe, Co, Ni, Rb, Sr, Tc, Ru, Pd, In, Sn, Cs, Ba, Eu, Re, Os, Tl and Pb, though seldom with some of them. Smaller ones, of up to about 7 meV per atom, also turned up with some of the other elements, most often Mo and W."}, "notes": ["The dispersion term of r²SCAN+D4 can change abruptly with an atom's number of neighbours. As we scaled measured crystals' cells, this put steps of up to 12 meV per atom in the energies of some with Ni. We didn't check this crystal or its elements' references for such a step. One could make its cell and energy wrong."], "structure": {"cell": {"a": 3.456, "c": 17.316}, "sites": [["Ni", "3a", 0, 0, 0], ["Cl", "6c", 0, 0, 0.2573]], "relaxed_in": "r²SCAN+D4", "starting_structure": "a measured one from the Crystallography Open Database", "before_relaxation": {"space_group": "R-3m", "cell": {"a": 3.483, "c": 17.4}, "sites": [["Ni", "3a", 0, 0, 0], ["Cl", "6c", 0, 0, 0.2551]]}}, "values": {"volume_Å3_per_atom": 19.9, "density_g_per_cm3": 3.6, "formation_energy_eV_per_atom": -1.112, "band_gap_eV": 2.36, "least_direct_gap_eV": 2.53, "magnetic_order": "antiferromagnetic", "net_spin_moment_μB_per_formula_unit": 0.0, "largest_atomic_spin_moment_μB": 1.59}, "measured": ["Measured at an unlisted temperature: a = 3.483 Å and c = 17.400 Å (Ferrari et al., Acta Crystallographica 16, 846, 1963; COD 2310380). The relaxed volume is 2.0% smaller. In the measured cell, the relaxed fractional coordinates put every atom within 0.04 Å of its measured place."], "notes_on_the_results": {"notes": ["Relaxed NiCl₂: space group R-3m, 3 atoms in the primitive cell, 19.90 Å³ per atom, 3.60 g/cm³", "Neighbours: Ni has 6 Cl at 2.39 Å [NiCl₆ octahedron]. Cl has 3 Ni at 2.39 Å. The shortest Ni–Ni distance is 3.46 Å.", "The strongest bonds, judged by their lengths, form layers, and the shortest contact between those is Cl–Cl at 3.72 Å.", "Formation energy: −1.112 eV per atom, from ferromagnetic fcc Ni (space group Fm-3m) and Cl₂ molecules.", "Magnetism: antiferromagnetic, with no net moment. Spins are parallel out to 5.99 Å, and opposed in all of the Ni–Ni pairs at 6.11 Å and in none at 6.91 Å. The spins form alternating (001) layers, 5.8 Å apart. The moments within atomic spheres, whose radii are about 0.4 of each atom's shortest bond and so grow with it, are Ni ±1.59, Cl ±0.17 μB.", "This is the lowest state found from eight collinear starts. On the structure relaxed from parallel spins, rougher runs with fewer k-points give the states these energies in meV per Ni, by the share of Ni–Ni pairs that are opposed: this order (none at 3.46 Å, none at 5.99 Å and all at 6.12 Å), −1.7; parallel, 0; 1/3 at 3.46 Å, 2/3 at 5.99 Å and 1/6 at 6.12 Å, +6.0; 2/3 at 3.46 Å, 1/3 at 5.99 Å and 1/3 at 6.12 Å, +16.8. With each relaxed and with the full k-points, this state lies 1.7 meV per Ni below parallel spins. The list leaves out further states, from +17.5 up.", "Band gap (r²SCAN+D4): 2.36 eV, indirect. The least direct gap is 2.53 eV. That is in the zone of the magnetic cell, which is twice as large as the crystal's primitive cell and folds its bands."]}, "run_times": {"this_calculation": ["r²SCAN+D4 single point, 11 runs: from 1 s (3 atoms, 108 k-points, light settings) to 16 s (12 atoms, 32 k-points, spin-polarised, light settings) on 4 vCPUs, summing to 66 s.", "r²SCAN+D4 relaxation, 3 runs (3 atoms, spin-polarised): from 9 s (196 k-points, 3 steps) to 15 s (784 k-points, 2 steps) on 4 vCPUs (AMD EPYC), summing to 39 s.", "r²SCAN+D4 relaxation (6 atoms, 392 k-points, spin-polarised, 5 steps): 14 s on 16 vCPUs (AMD EPYC).", "r²SCAN+D4 single point with band energies, 3 runs (6 atoms, 392 k-points, spin-polarised): from 11 s (bands at 26 k-points) to 45 s (bands at 47 k-points) on 4 vCPUs (AMD EPYC), summing to 75 s.", "Together these used 16 vCPU-minutes."]}}